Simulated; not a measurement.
{"formula": "Au4Sn5Bi", "space_group": "Immm", "property": "Bader charges", "method": {"name": "r²SCAN, with Bader's analysis of the density", "program": "our DFT code", "known_error": "In our tests on over 100 crystals, our DFT code's and VASP's mean charges of an element differed by 0.01 e in the median, and by about 0.3 e at most, in perchlorates, where our DFT code's match a calculation with all the electrons."}, "notes": ["Sites are numbered by element in the order of the structure's list, and are given only where an element's atoms differ by 0.05 e or more.", "A Bader charge is not an oxidation state: in a salt it's usually smaller, and in an alloy it also counts how the atoms share the space.", "Our own script averages the atoms' charges, and gives any maximum of the density on a bond between two like atoms of a non-metal or metalloid to those atoms.", "Electrons between the atoms, as in an electride, count as an atom's unless the density has a maximum there.", "The values leave out spin–orbit coupling."], "caution": "The crystal's structure or ground state is in some doubt; see the notes after the results.", "structure": {"cell": {"a": 4.413, "b": 7.51, "c": 15.747}, "sites": [["Au", "4g", 0, 0.2563, 0], ["Au", "4i", 0, 0, 0.2915], ["Sn", "2c", 0.5, 0.5, 0], ["Sn", "8l", 0, 0.2812, 0.1733], ["Bi", "2b", 0, 0.5, 0.5]], "relaxed_in": "r²SCAN", "starting_structure": "a calculated one from the Alexandria database"}, "values": {"mean_charges_e": {"Au": -0.88, "Sn": 0.62, "Bi": 0.4}, "charges_of_unlike_sites_e": {"Au1": -0.77, "Au2": -0.99, "Sn1": 0.68, "Sn2": 0.61}, "mean_basin_volumes_Å3": {"Au": 26.6, "Sn": 24.2, "Bi": 33.5}}, "ground_state": {"method": "r²SCAN", "program": "our DFT code", "energy_above_hull_meV_per_atom": 97, "magnetic_order": "antiferromagnetic"}, "notes_on_the_results": {"notes": ["The remaining notes are on the crystal's structure and ground state.", "The crystal's relaxation began in space group C2/m with 10 atoms in the primitive cell, and ended within 0.03 Å of the higher symmetry of space group Immm.", "DFT often gives a metal weak moments that the real one lacks, so this one's may not be real.", "The moments vanish in a run with spin–orbit coupling, so the magnetic order that is given may exist only without it."]}, "run_times": {"this_property": ["Our DFT code, r²SCAN single point with Bader charges (20 atoms, 216 k-points, spin-polarised): 81 s on 16 vCPUs (AMD EPYC)."]}}